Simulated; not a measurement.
{"step": "O–H → H on another O, sought towards the channel's middle, in a cell of charge +1", "site": "one of the stack's own O atoms", "place": "4.2 Å into the amorphous InGaZnO₄ from interface 1, amorphous InGaZnO₄ under amorphous SiO₂", "stack": "amorphous SiO₂ on amorphous InGaZnO₄ (model 2)", "series": ["a proton's hop in amorphous InGaZnO₄, towards the channel's middle, in a stack of amorphous SiO₂ on amorphous InGaZnO₄ (model 2), by its depth at interface 1, amorphous InGaZnO₄ under amorphous SiO₂"], "model": "The clean cell has 245 atoms and is 11.0 × 11.0 Å in the plane. It repeats 14 Å of amorphous InGaZnO₄ and 13 Å of amorphous SiO₂, with no vacuum. The periodic stack has 14 Å of amorphous InGaZnO₄ and 13 Å of amorphous SiO₂, with two abrupt interfaces and no hydrogen. Both glasses were melted and quenched together, with walls to keep their cations from mixing, on the learned potential NEP89, and then annealed on the learned potential PET-MAD, while a restraint kept the layers from polarising along the normal. This one was chosen from 8 that r²SCAN relaxed, by their energies, gaps, built-in fields and odd coordinations. r²SCAN aged it by keeping whichever of 280 local disturbances lowered it, and relaxed its atoms and its period at a fixed area. It is one model of many possible local structures.", "method": "Plane-wave PAW DFT in our DFT code, with waves that fade out about a cutoff of 510 eV and end at 561, the one k-point (¼, ¼, ¼) and 0.01 eV of Gaussian smearing. A model of springs sketched routes for this step, with its possible partners and the sides from which they meet. PET-MAD and another learned potential followed those, and proposed 2 routes. The meta-GGA r²SCAN took a single point at each one's top, and relaxed the ends of each, with all atoms free in a fixed lattice. It ran a climbing-image nudged elastic band of five inner images on 1 of them. The screened hybrid HSE06 then relaxed that route's ends and band again. The values in the double range-separated hybrid HISS are single points on HSE06's structures. A charge's periodic images are removed by this study's own solution of Komsa and Pasquarello's model for layered dielectrics. A band edge is the bulk's in the same functional, lined up by the potential in its layer. Every functional's start, top and end were solved with a search for lower electronic states. This is one step at one site of one model, and another mechanism can be lower. The energies have no vibrations, tunnelling or temperature.", "known_errors": "Against 10 measured activation energies of H₂'s reaction with dangling bonds and of the H's loss, with zero-point terms, HSE06 was 0.35 eV off on average (16% of their size). That missed our marks, but beat predicting no change between like cases. The others' mean misses were: HISS 0.36 eV (17%), r²SCAN 0.39 eV (18%). At the Si and Ge of a channel, its barriers counted from H₂ in the gas were on average 0.33 eV too low (21%), and its energies to free an H atom 0.48 eV too high (18%). Some of the measured barriers count from H₂ dissolved in the oxide, which could move that first error by 0.1 eV (6%) either way. Those are all in Si, SiGe, SiC or SiO₂, and no other material's, passivant's or step's energy was checked. In 162 cases drawn at random, a wider search from another seed found a top over 0.1 eV lower in r²SCAN for 11, by up to 1.05 eV (65% of its barrier). In 124 cases, VASP's r²SCAN barrier on the same structures differed by 0.01 eV on average (0.9%).", "notes": ["In HSE06 and r²SCAN the program warned that an end may lie above its minimum, which would make the barrier from it too low.", "In HSE06 the path passes a well of at least 0.61 eV, which may come from a detour of the band, and only one of its tops was climbed.", "In r²SCAN the path passes a well of at least 0.66 eV, which may come from a detour of the band, and only one of its tops was climbed."], "conventions": "The reaction energy is the end's less the start's. Each is this route's own local minimum, with the reactants or the products side by side, and their lowest form can lie well under it. Atoms keep their numbers in the clean stack, but for added ones and the site's own H, which follow those, and z runs across the layers. Each near atom is given in one periodic image, so a bond may cross the cell's edge. An IAO charge is an atom's charge in our DFT code's intrinsic atomic orbitals. This thin cell's gap is wider than the bulk's, so it can hold a carrier on atoms that it would leave in a thick layer.", "bonds_in_HSE06": {"broken": ["O202–H246"], "formed": ["O89–H246"]}, "barrier_eV": {"HSE06": 0.38, "HISS": 0.41, "r²SCAN": 0.4}, "reverse_barrier_eV": {"HSE06": 1.15, "HISS": 1.18, "r²SCAN": 1.19}, "reaction_energy_eV": {"HSE06": -0.77, "HISS": -0.77, "r²SCAN": -0.79}, "agreement_of_the_functionals": {"spread_of_the_barrier": "0.03 eV, or 8% of HSE06's barrier", "all_give_the_reaction_energy_one_sign": true}, "paths": {"HSE06": {"distance_along_it_angstrom": [0.0, 1.34, 2.51, 3.47, 4.68, 5.72, 6.85], "uncorrected_energy_eV": [0.0, 0.38, -0.77, -0.76, -0.16, -0.55, -0.76], "lengths_angstrom": {"O89–H246": [2.45, 1.27, 0.98, 0.97, 0.95, 0.97, 0.97], "O202–H246": [0.97, 1.18, 2.36, 2.55, 2.21, 2.92, 3.4]}}, "r²SCAN": {"distance_along_it_angstrom": [0.0, 1.38, 2.52, 3.3, 4.69, 5.79, 6.89], "uncorrected_energy_eV": [0.0, 0.41, -0.73, -0.76, -0.1, -0.58, -0.78], "lengths_angstrom": {"O89–H246": [2.48, 1.29, 0.99, 0.98, 0.96, 0.97, 0.97], "O202–H246": [0.98, 1.17, 2.34, 2.53, 2.26, 3.04, 3.43]}}}, "hydrogen's_vibrations_in_r²SCAN": {"moving_atoms_with_all_others_held": ["H246"], "harmonic_modes_per_cm": {"start": [749, 1025, 3423], "top": ["830i", 1093, 1684], "end": [826, 931, 3483]}, "zero_point_energy_to_add_eV": {"barrier": {"H": -0.15, "D": -0.106}, "reverse_barrier": {"H": -0.153, "D": -0.108}, "reaction_energy": {"H": 0.003, "D": 0.002}}}, "rates": {"about": "Estimates as (kT/h) exp(−barrier/kT), with any zero-point term above, and with no entropy or tunnelling. They are for atoms that already lie as at that end, so the supply of a reactant isn't in them. A barrier under 0.15 eV has none, nor has a path with no top between its ends, or an end that is held or that lies over a dip. The isotope ratio is from the harmonic partition functions of the modes above. An error of 0.1 eV is a factor of 18 at 125 °C, and of 6 at 400 °C.", "forward at 125 °C": {"log10_per_second": {"HSE06": 10.0, "HISS": 9.6, "r²SCAN": 9.8}, "spread_in_decades": 0.4, "rate_over_that_with_D_for_every_moving_H": 3.9}, "forward at 400 °C": {"log10_per_second": {"HSE06": 11.4, "HISS": 11.2, "r²SCAN": 11.3}, "spread_in_decades": 0.2, "rate_over_that_with_D_for_every_moving_H": 2.4}, "reverse at 125 °C": {"log10_per_second": {"HSE06": 0.3, "HISS": -0.1, "r²SCAN": -0.2}, "spread_in_decades": 0.5, "rate_over_that_with_D_for_every_moving_H": 4.0}, "reverse at 400 °C": {"log10_per_second": {"HSE06": 5.7, "HISS": 5.5, "r²SCAN": 5.4}, "spread_in_decades": 0.3, "rate_over_that_with_D_for_every_moving_H": 2.4}}, "electrons_in_HSE06": {"gap of amorphous InGaZnO₄, eV": 2.62, "start": {"iao_charges": {"H246": 0.37, "O89": -0.94, "O202": -0.66}}, "top": {"iao_charges": {"H246": 0.37, "O89": -0.9, "O202": -0.77}}, "end": {"iao_charges": {"H246": 0.36, "O89": -0.78, "O202": -0.76}}}, "ends_in_HSE06": {"start": [{"atom": "H246", "bonds_angstrom": {"O202": 0.971}}, {"atom": "O89", "bonds_angstrom": {"Ga13": 1.84, "Ga15": 1.888, "Zn48": 1.986}, "bond_angles_degrees": [101.0, 118.0, 137.9]}, {"atom": "O202", "bonds_angstrom": {"H246": 0.971, "Ga19": 1.971, "Ga15": 2.021, "Ga17": 2.15}, "bond_angles_degrees": [86.7, 97.1, 100.5, 102.8, 124.6, 132.9]}], "end": [{"atom": "H246", "bonds_angstrom": {"O89": 0.967}}, {"atom": "O89", "bonds_angstrom": {"H246": 0.967, "Ga13": 1.937, "Zn48": 2.091, "Ga15": 2.158}, "bond_angles_degrees": [94.9, 98.2, 99.2, 104.3, 121.0, 129.8]}, {"atom": "O202", "bonds_angstrom": {"Ga19": 1.872, "Ga15": 1.88, "Ga17": 1.918}, "bond_angles_degrees": [106.7, 121.2, 131.0]}]}, "near_atoms_in_HSE06_angstrom": {"start": {"H246": [0.08, 0.13, 1.11], "O202": [0.53, 0.94, 0.8], "O89": [-0.81, -0.49, -1.08], "Ga15": [-0.73, 1.36, -0.71], "Ga19": [2.21, -0.1, 0.9], "Zn48": [-0.34, -2.19, -0.17], "O107": [1.81, -1.61, -0.03], "O126": [0.11, -1.87, 1.8], "O230": [0.35, 2.07, -1.95], "Ga6": [-1.0, -0.9, 2.82], "Ga13": [-0.83, -1.02, -2.84], "O119": [-2.62, 1.46, -0.85], "Ga17": [-0.08, 2.41, 2.25], "O191": [-1.05, 2.96, 0.6], "O131": [-2.65, -0.91, 1.97], "O113": [-0.65, 0.91, 3.24], "O106": [2.35, 0.09, 2.71], "O66": [0.95, -0.98, -3.4], "Zn59": [-3.75, -0.12, -0.44], "O63": [-1.16, -2.83, -2.54], "O111": [-2.03, -3.19, 0.13], "O115": [-2.07, -0.03, -3.9], "O71": [-3.75, -1.65, -1.64], "Ga7": [-2.74, -3.17, -1.57]}, "top, those over 0.1 Å from the start": {"H246": [0.0, 0.0, 0.0], "O202": [0.45, 0.85, 0.68], "O89": [-0.74, -0.43, -0.93], "Ga15": [-0.78, 1.59, -0.69], "Ga19": [2.09, -0.06, 0.91], "Zn48": [-0.34, -2.35, -0.17], "O126": [0.05, -2.08, 1.81], "Ga6": [-0.9, -0.85, 2.68], "Ga13": [-0.79, -0.95, -2.74], "O63": [-1.07, -2.76, -2.38]}, "end, those over 0.1 Å from the start": {"H246": [-1.83, -0.62, -1.03], "O202": [0.44, 1.11, 0.81], "O89": [-0.87, -0.56, -1.18], "Ga15": [-0.72, 1.52, -0.61], "Ga19": [1.95, 0.01, 0.89], "Zn48": [-0.27, -2.27, -0.14], "O107": [1.7, -1.56, -0.06], "O126": [0.07, -2.02, 1.83], "Ga6": [-0.91, -0.8, 2.7], "Ga13": [-0.84, -1.09, -3.04], "O119": [-2.6, 1.36, -0.89], "Ga17": [0.05, 2.36, 2.22], "O191": [-1.17, 3.11, 0.47], "Zn59": [-3.93, -0.03, -0.36], "O63": [-1.28, -2.84, -2.71]}}, "run_times": ["r²SCAN relaxation in our DFT code (245 atoms): 64 s on 16 vCPUs (AMD EPYC).", "r²SCAN single point with a search for lower states in our DFT code, 4 runs (245 to 246 atoms): 119 to 172 s each on 16 vCPUs (AMD EPYC).", "sketches of the reaction's routes from a model of springs: 3 s on 2 vCPUs (AMD EPYC).", "searches for saddles and their ends with a learned potential, and not DFT (246 atoms): 19 s on one shared H100.", "r²SCAN single point in our DFT code, 2 runs (246 atoms): 33 to 44 s each on 16 vCPUs (AMD EPYC).", "r²SCAN relaxation of a reaction's end in our DFT code, 4 runs (246 atoms): 76 to 82 s each on 16 vCPUs (AMD EPYC).", "search of the reaction's routes with the learned potential PET-MAD (246 atoms): 373 s on 16 vCPUs (AMD EPYC).", "r²SCAN elastic band in our DFT code (246 atoms): 716 s on 16 vCPUs (AMD EPYC).", "HSE06 relaxation in our DFT code (245 atoms): 499 s on 16 vCPUs (AMD EPYC).", "HSE06 single point with a search for lower states in our DFT code, 3 runs (245 to 246 atoms): 34 to 36 s each on one H200.", "HSE06 relaxation of a reaction's end in our DFT code (246 atoms): 16 s on one H200.", "HSE06 relaxation of a reaction's end in our DFT code (246 atoms): 22 s on one H100.", "HSE06 elastic band in our DFT code (246 atoms): 88 s on one H100.", "HSE06 single point with a search for lower states in our DFT code (246 atoms): 38 s on one H100.", "HISS single point with a search for lower states in our DFT code, 3 runs (245 to 246 atoms): 50 to 61 s each on one H200.", "HISS single point with a search for lower states in our DFT code (246 atoms): 57 s on one H100.", "r²SCAN displacements of hydrogen in our DFT code, 3 runs (246 atoms): 136 to 153 s each on 16 vCPUs (AMD EPYC)."]}